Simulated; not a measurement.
{"formula": "CaTiSeO6", "space_group": "P-31c", "property": "band gap under pressure", "method": {"name": "r²SCAN, from cells of slightly less and more volume with the shape and atoms relaxed, at 0 K", "program": "dft", "known_error": "In our tests of r²SCAN on nine mostly stiff crystals without moments, the gap's dE/d ln V was on average 1.0 eV from the measured one and its dE/dP 7 meV per GPa, though a soft crystal's error per GPa can be many times that."}, "notes": ["The remaining notes are on the crystal's structure and ground state.", "The gap in r²SCAN is typically 20 to 30% too narrow, by our tests."], "values": {"gap_slope_with_pressure_meV_per_GPa": 16.2, "gap_slope_with_log_volume_eV": -1.75, "least_direct_gap_slope_with_log_volume_eV": -1.56, "hydrostatic_bulk_modulus_GPa": 108}, "structure": {"cell": {"a": 5, "c": 9.957}, "sites": [["Ca", "2b", 0, 0, 0], ["Ti", "2c", "1/3", "2/3", 0.25], ["Se", "2d", "2/3", "1/3", 0.25], ["O", "12i", 0.0238, 0.388, 0.6469]], "relaxed_in": "r²SCAN", "starting_structure": "a calculated one from the Alexandria database"}, "ground_state": {"method": "r²SCAN", "program": "dft", "energy_above_hull_meV_per_atom": 113, "band_gap_eV": 2.65, "magnetic_order": "none"}, "notes_on_the_results": {"notes": ["With 2% less and more volume (steps of 0.02 in ln V), and the shape and atoms relaxed, the pressure changes by +2.27 and −2.06 GPa, which is a bulk modulus of 108 GPa. Each 1% of volume changes a by 0.17% and c by 0.66%.", "The r²SCAN gap changes by +35 meV when squeezed and by −36 meV when stretched, so dE/d ln V is −1.75 eV and dE/dP is 16.2 meV per GPa.", "The least direct gap changes by +31 meV when squeezed and by −32 meV when stretched, so its dE/d ln V is −1.56 eV and its dE/dP is 14.4 meV per GPa."]}, "run_times": {"this_property": ["r²SCAN relaxation in a fixed cell, 5 runs (18 atoms, 256 k-points): from 7 s (1 step) to 29 s (3 steps) on 16 vCPUs, summing to 58 s.", "r²SCAN single point with band energies, 3 runs (18 atoms, 48 k-points, bands at 28 k-points): 15 to 17 s each on 4 vCPUs (Intel Xeon), summing to 48 s.", "Together these used 19 vCPU-minutes."]}}